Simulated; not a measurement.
{"fragment": "Cl2", "formula": "Cl2", "face": "TiN(100)", "about": "Part of a network of reactions for the thermal atomic layer deposition of TiN on itself. The slab was cut from the crystal at rev-vdW-DF2's lattice (a = 4.230 Å), and is 6.4 Å thick, with its lowest 50% of atoms held and N and Ti outermost. In rev-vdW-DF2 it had the lowest surface energy of 6 endings with the film's own formula, of 6 low-index faces that aren't polar, each in its smallest cell. In rev-vdW-DF2's tests of this slab with Cl, CO and an adatom, a finer k-mesh than the energies' moved an energy of adsorption by up to 0.03 eV (1.4%), a wider cell (where the site was the same) by 0.010 eV (0.5%), and more held layers by 0.12 eV (6.2%), where the percentages are of those energies' mean size. Its low work function can bring the program's warning of density in the vacuum, but 7.5 Å more vacuum moved the energies of NH₃, NH₂ and Br by under 0.001 eV (0.1% of their binding). Vibrations are taken on a rigid slab, so by the reduced mass the stretch of a bond to one of its N, other than H's, can be a quarter or more too low.", "method": "Plane-wave PAW DFT. rev-vdW-DF2 made the structures and vibrations, from starts that learned potentials proposed, and r²SCAN+rVV10, optB88-vdW and RPBE are single points on those structures. optB88-vdW is close kin to rev-vdW-DF2, so their agreement shows little, and RPBE has no dispersion, so it binds large fragments too weakly. A star marks what is adsorbed. Each fragment is alone in its cell on a clean face, where a film that grows is crowded and rough. Energies are electronic, with no zero-point energy unless they say so. The slab is Ti48N48, with its lowest 48 atoms held, in a cell of 1.07 nm² by 22.5 Å, with a dipole correction. Its k-mesh is 2×2 shifted for structures and 3×3 for energies, which are extrapolated from a Gaussian smearing of 0.2 eV. Each energy had a search for lower electronic states. rev-vdW-DF2's also tested for a magnet, and the other methods have spin only where it found one. Free molecules and solids were relaxed in rev-vdW-DF2 too, in cells and meshes of their own, and each method has one cutoff for them and the slab. Atoms count as bonded within 1.22 times the sum of their covalent radii plus 0.1 Å, and hollows of different stacking aren't told apart. Wavenumbers are with the slab held still, so by the reduced mass the stretch of a bond to one of its atoms is too low, by up to about half where that atom is much the lighter.", "search": "The learned potential PET-MAD relaxed 40 starts, which were made by docking it at random sites. Another learned potential relaxed 48 more starts. DFT relaxed 2 of the proposed structures.", "known_errors": ["Against 9 binding energies of H, O and small molecules on Ru, Rh and Ir, derived from measurements, the mean absolute error was 0.33 eV (29% of the mean size) in rev-vdW-DF2, 0.49 (43%) in r²SCAN+rVV10, 0.33 (29%) in optB88-vdW and 0.29 (25%) in RPBE. In rev-vdW-DF2, all of them were too strong. RPBE's error is mostly that of NH₃ and two alkanes, which it binds too weakly or not at all. In rev-vdW-DF2, 7 differences between them of over 0.2 eV (0.61 on average) were 25% off, and 100% had the right sign. So rev-vdW-DF2 missed our pass mark (0.2 eV and 25%, with differences under 50% off and 85% right in sign). Trends between faces are barely tested. No measured case had a halogen, a precursor or a large ligand, or was on Mo or a compound.", "A random 75 early fragments were searched again, about three times as hard and from another seed. In rev-vdW-DF2 that found a state over 0.1 eV lower (3% of a mean formation energy) in 6 of them, by at most 0.8 eV. The larger ones among them had had about 50 to 65 starts on PET-MAD, where later ones have 112."], "first_starts_that_became_something_else_on_PET-MAD": {"2 Cl*": 40}, "outcome": "No minimum was found in which it stays whole. In rev-vdW-DF2 the lowest of its starts relaxed to 2 Cl*.", "run_times": ["a search for a fragment's poses with the learned potential PET-MAD (98 atoms): 96 s on 16 vCPUs (AMD EPYC).", "relaxations with a learned potential, and not DFT (98 atoms): 9 s on one shared H100.", "rev-vdW-DF2 relaxation of a slab, 3 runs (96 to 98 atoms): 55 to 156 s each on 16 vCPUs (AMD EPYC, Intel Xeon).", "rev-vdW-DF2 single point on a slab, with a search for lower electronic states, 2 runs (96 atoms): 50 to 317 s each on 16 vCPUs (AMD EPYC, Intel Xeon).", "r²SCAN+rVV10 single point on a slab, with a search for lower electronic states (96 atoms): 131 s on 16 vCPUs (AMD EPYC).", "optB88-vdW single point on a slab, with a search for lower electronic states (96 atoms): 105 s on 16 vCPUs (Intel Xeon).", "RPBE single point on a slab, with a search for lower electronic states (96 atoms): 47 s on 16 vCPUs (Intel Xeon)."]}